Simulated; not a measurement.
{"formula": "CuNiSeS", "space_group": "R3m", "property": "electric field gradients and quadrupole couplings", "method": {"name": "r²SCAN", "program": "our DFT code", "known_error": "In our tests on 74 crystals, none a known magnet or with a U, 83 quadrupole couplings lay typically 10% from the measured ones, but small ones can be far off, and in four salts with nearly degenerate d orbitals Fe's Mössbauer splittings were mostly 1.6 to 3 times too large."}, "notes": ["The gradients are for atoms at rest. Vzz is the tensor's principal value of largest size. A coupling is the size of eQVzz/h, for the isotope's tabulated quadrupole moment Q (Stone, IAEA, INDC(NDS)-0833, 2021).", "The gradient at Ni is less sure than the known error says. In our repeats of gradients over 0.3 × 10²¹ V/m² that passed our other checks, our DFT code's and VASP's sizes differed by over a quarter at 17 of 48 sites of Ni and 12 of 44 of Ir, against 4% of all others.", "The gradients are those of the magnetic state, whose order, uneven filling of the orbitals or slight distortion can give a site a gradient or an asymmetry that the structure's symmetry forbids. Where it makes a site's atoms differ, the largest is given. An NQR line leaves out the hyperfine field of that order, which would split it.", "The remaining notes are on the crystal's structure and ground state.", "Without a U, r²SCAN can turn an insulating sulfide or selenide with moments into a metal, as r²SCAN did GaV₄S₈ in our tests, though most such metals had no gap in HSE06 either.", "r²SCAN can give a metal moments that are too large, or that the real one lacks, and can choose the wrong order."], "caution": "Some of these results are doubtful; see the notes after them.", "values": {"sites": {"Cu": {"Vzz_1e21_V_per_m2": 2.58, "asymmetry": 0.23, "Vzz_axis": "along c (towards a neighbouring Se)", "isotope": "63Cu", "quadrupole_coupling_size_MHz": 13.7, "highest_NQR_line_MHz": 6.93}, "Ni": {"Vzz_1e21_V_per_m2": 2.49, "asymmetry": 0.36, "isotope": "61Ni", "quadrupole_coupling_size_MHz": 9.75, "highest_NQR_line_MHz": 4.98}, "Se": {"Vzz_1e21_V_per_m2": -1.52, "asymmetry": 0.83}, "S": {"Vzz_1e21_V_per_m2": -0.51, "asymmetry": 0.99, "isotope": "33S", "quadrupole_coupling_size_MHz": 0.85, "highest_NQR_line_MHz": 0.489}}}, "structure": {"cell": {"a": 3.722, "c": 18.178}, "sites": [["Cu", "3a", 0, 0, 0], ["Ni", "3a", 0, 0, 0.4863], ["Se", "3a", 0, 0, 0.8674], ["S", "3a", 0, 0, 0.3672]], "relaxed_in": "r²SCAN", "starting_structure": "a calculated one from the Alexandria database"}, "ground_state": {"method": "r²SCAN", "program": "our DFT code", "energy_above_hull_meV_per_atom": 65, "magnetic_order": "antiferromagnetic"}, "notes_on_the_results": {"notes": ["By Löwdin's projections, Cu's d orbitals hold 9.63 electrons, and dxy + dx²−y² − (dxz + dyz)/2 − dz² is −0.03, with z along the axis of Vzz. These counts move charge from anions to cations, so they compare only between sites with like neighbours, and to about 0.03 electron. A positive imbalance makes Vzz more positive, but uneven p orbitals, which aren't counted, often outweigh it.", "At Ni, Se and S, a coarser mesh of k-points may change the gradient by up to a quarter, or by 0.04 × 10²¹ V/m² where it is small.", "Where the asymmetry is near 1, Vzz's sign and axis say little.", "The remaining notes are on the crystal's structure and ground state.", "In its magnetic order, a distortion strains the crystal by up to 0.4% and shifts atoms by up to 0.02 Å, which is averaged out in the structure that is given."]}, "run_times": {"this_property": ["Our DFT code, r²SCAN single point with electric field gradients, 2 runs (8 atoms, spin-polarised): 1.9 min (1,470 k-points) and 3.6 min (3,000 k-points) on 16 vCPUs (AMD EPYC).", "Our DFT code, r²SCAN single point (8 atoms, 640 k-points, spin-polarised): 61 s on 16 vCPUs (AMD EPYC).", "Together these used 1.8 vCPU-hours."]}}